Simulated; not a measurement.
{"formula": "CaCoCmO4", "space_group": "I4mm", "property": "altermagnetism and spin splitting", "method": {"name": "r²SCAN+U (U = 2.3 eV on Co)", "program": "dft", "known_error": "Its classing of a given order agreed with a second analysis for all 137 antiferromagnets in our tests, so it is as sure as the calculated order and structure."}, "notes": ["In the calculated order, spins are opposed in all of the Cm–Cm pairs at 3.72 Å and in none at 5.27 Å. The real crystal's pattern can be another.", "The values leave out spin–orbit coupling.", "The remaining notes are on the crystal's structure and ground state.", "Nearly all the compounds of Cm from which the hull is built are copies of like elements' compounds, so a missing competing phase is likelier than usual.", "In our tests on oxides, the gap in r²SCAN with a U missed measured ones by 0.5 eV on average, and was about as often too wide as too narrow.", "With spin–orbit coupling a gap in r²SCAN+U is usually too narrow, so it needn't be nearer the real one than the gap without.", "r²SCAN+U can choose the wrong magnetic order, or give one to a crystal that really has none."], "structure": {"cell": {"a": 3.724, "c": 11.863}, "sites": [["Ca", "2a", 0, 0, 0], ["Co", "2a", 0, 0, 0.3654], ["Cm", "2a", 0, 0, 0.7197], ["O", "2a", 0, 0, 0.1939], ["O", "2a", 0, 0, 0.5277], ["O", "4b", 0, 0.5, 0.3563]], "relaxed_in": "r²SCAN+U (U = 2.3 eV on Co)", "starting_structure": "a guess, made by putting other elements into another crystal's structure, with its cell estimated from like compounds, by learned potentials and a fit to DFT's volumes"}, "values": {"is_altermagnet": false, "largest_spin_moment_within_a_sphere_μB": 6.32}, "ground_state": {"method": "r²SCAN+U", "program": "dft", "energy_above_hull_meV_per_atom": 33, "magnetic_order": "antiferromagnetic"}, "notes_on_the_results": {"notes": ["It isn't an altermagnet, since a translation takes one spin's atoms to the other's, which makes the two spins' bands the same at every k-point. None of the orders that were searched is one."]}}